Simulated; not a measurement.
{"formula": "VMnCoIr", "space_group": "Pmmm", "property": "plasma frequency and Fermi velocity", "method": {"name": "r²SCAN", "program": "The DFT code and BoltzTraP2 26.3.1", "known_error": "In our tests on 28 metals, its plasma frequencies missed the measured ones by 13% in the median and were mostly too high, most of all in the magnets Fe and FeSn, at 1.7 and 2.6 times the measured."}, "notes": ["BoltzTraP2 interpolated the bands from 612 irreducible k-points. The sums over the Fermi surface are at 300 K, without spin–orbit coupling. The plasma frequency is Drude's, unscreened. All electrons are taken to have one mean free path λ, which isn't calculated. Correlations that make electrons heavier are left out.", "These are the figures of the magnetic order that is given, and can change much with that order.", "The remaining notes are on the crystal's structure and ground state.", "r²SCAN puts the magnetic metals Cr, Fe and Co too low in energy beside many of their compounds, so one that has been made can seem unstable, most of all where that element is among its competing phases.", "r²SCAN can give a metal moments that are too large, or that the real one lacks, and can choose the wrong order."], "caution": "The crystal's structure or ground state is in some doubt; see the notes after the results.", "values": {"plasma_frequency_eV": 4.06, "rms_fermi_velocity_1e5_m_per_s": 4.16, "resistivity_times_mean_free_path_1e-16_ohm_m2": 12.9, "lowest_plasma_frequency_eV": 3.34, "highest_plasma_frequency_eV": 4.38, "resistivity_times_mean_free_path_along_best_axis_1e-16_ohm_m2": 11.2, "resistivity_times_mean_free_path_along_worst_axis_1e-16_ohm_m2": 18.0, "spin_polarisation_of_current_percent": 62}, "structure": {"cell": {"a": 2.979, "b": 4.14, "c": 4.24}, "sites": [["V", "1a", 0, 0, 0], ["Mn", "1g", 0, 0.5, 0.5], ["Co", "1d", 0.5, 0, 0.5], ["Ir", "1f", 0.5, 0.5, 0]], "relaxed_in": "r²SCAN", "starting_structure": "a calculated one from the Alexandria database"}, "ground_state": {"method": "r²SCAN", "program": "dft", "energy_above_hull_meV_per_atom": 62, "magnetic_order": "ferromagnetic"}, "notes_on_the_results": {"notes": ["The plasma frequency is 4.38 eV along a, 4.38 along b and 3.34 along c, with a root mean square of 4.06.", "The resistivity times λ is 11.2 × 10⁻¹⁶ Ω m² along a, 11.5 along b and 18.0 along c, with a harmonic mean of 12.9.", "The mean plasma frequency is 3.65 eV for the majority spin and 1.78 eV for the minority spin, which add in squares. In these sums the two spins have 0.40 and 0.07 states per eV and atom, with root-mean-square velocities of 4.07 and 4.66 × 10⁵ m/s. With one relaxation time, the current's spin polarisation is 62%, in favour of the majority spin.", "The remaining notes are on the crystal's structure and ground state.", "The crystal's relaxation moved far from the starting structure."]}, "run_times": {"this_property": ["r²SCAN single point with band energies, 3 runs (4 atoms, 3,872 k-points, spin-polarised): from 16 s (bands at 612 k-points) to 22 s (bands at 320 k-points) on 16 vCPUs (AMD EPYC), summing to 57 s.", "BoltzTraP2, band interpolation and Boltzmann transport, 2 runs (4 atoms): 10 s (15 bands, 245 irreducible k-points) and 15 s (17 bands, 612 irreducible k-points) on 4 vCPUs (AMD EPYC).", "Together these used 17 vCPU-minutes."]}}